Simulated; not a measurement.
{"formula": "Yb3Co2H12", "space_group": "P-3m1", "property": "plasma frequency and Fermi velocity", "method": {"name": "r²SCAN", "program": "The DFT code and BoltzTraP2 26.3.1", "known_error": "In our tests on 28 metals, its plasma frequencies missed the measured ones by 13% in the median and were mostly too high, most of all in the magnets Fe and FeSn, at 1.7 and 2.6 times the measured."}, "notes": ["BoltzTraP2 interpolated the bands from 415 irreducible k-points. The sums over the Fermi surface are at 300 K, without spin–orbit coupling. The plasma frequency is Drude's, unscreened. All electrons are taken to have one mean free path λ, which isn't calculated. Correlations that make electrons heavier are left out.", "These are the figures of the magnetic order that is given, and can change much with that order.", "The remaining notes are on the crystal's structure and ground state.", "r²SCAN binds trivalent Yb too weakly, by about 0.6 eV for each Yb atom beyond its usual error, and divalent YbCl₂ by 0.4, in our tests against measurement."], "caution": "Some of these results are doubtful; see the notes after them.", "values": {"plasma_frequency_eV": 0.9, "rms_fermi_velocity_1e5_m_per_s": 0.76, "resistivity_times_mean_free_path_1e-16_ohm_m2": 75.8, "lowest_plasma_frequency_eV": 0.82, "highest_plasma_frequency_eV": 0.93, "resistivity_times_mean_free_path_along_best_axis_1e-16_ohm_m2": 67.2, "resistivity_times_mean_free_path_along_worst_axis_1e-16_ohm_m2": 102, "spin_polarisation_of_current_percent": 60}, "structure": {"cell": {"a": 4.661, "c": 7.828}, "sites": [["Yb", "1a", 0, 0, 0], ["Yb", "2d", "1/3", "2/3", 0.3622], ["Co", "2d", "1/3", "2/3", 0.7477], ["H", "6i", 0.1774, 0.8226, 0.6324], ["H", "6i", 0.4877, 0.5123, 0.8639]], "relaxed_in": "r²SCAN", "starting_structure": "a guess, made by putting other elements into another crystal's structure, and relaxing or resizing it with learned potentials"}, "ground_state": {"method": "r²SCAN", "program": "dft", "energy_above_hull_meV_per_atom": 0, "magnetic_order": "ferrimagnetic", "kind_of_order_is_decided_in_this_method": false}, "notes_on_the_results": {"notes": ["The plasma frequency is 0.93 eV in the ab plane and 0.82 along c, with a root mean square of 0.90.", "The resistivity times λ is 67.2 × 10⁻¹⁶ Ω m² in the ab plane and 102 along c, with a harmonic mean of 75.8.", "The mean plasma frequency is 0.40 eV for the spin of the positive moments and 0.80 eV for the spin of the negative moments, which add in squares. In these sums the two spins have 0.03 and 0.43 states per eV and atom, with root-mean-square velocities of 1.38 and 0.70 × 10⁵ m/s. With one relaxation time, the current's spin polarisation is 60%, in favour of the spin of the negative moments.", "r²SCAN puts ytterbium's filled 4f states too high, so the real crystal may be a semiconductor, with no Fermi surface.", "The remaining notes are on the crystal's structure and ground state.", "The magnetic order is undecided, since the lowest states are too close to rank with confidence. DFT often gives a metal weak moments that the real one lacks, so this one's may not be real.", "r²SCAN puts ytterbium's filled 4f states too high, which often closes a gap, and then makes its magnetic order unreliable. In that functional the crystal's electrons nearly fill whole bands, so the real one may well be a semiconductor.", "Spin–orbit coupling takes the ground state's density of states at the Fermi level from 0.52 to 1.38 per eV per atom. So large a change may come from a sharp peak, and is then unreliable.", "Its moment on Yb probably comes from its 4f states lying too high, since divalent Yb has none."]}, "run_times": {"this_property": ["r²SCAN single point with band energies, 5 runs (17 atoms, 756 k-points, spin-polarised): from 71 s (bands at 72 k-points) to 2.0 min (bands at 415 k-points) on 16 vCPUs (Intel Xeon), summing to 7.6 min.", "BoltzTraP2, band interpolation and Boltzmann transport, 3 runs (17 atoms, 46 bands): from 14 s (415 irreducible k-points) to 18 s (173 irreducible k-points) on 4 vCPUs, summing to 47 s.", "Together these used 2.1 vCPU-hours."]}}